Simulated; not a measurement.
{"formula": "BaRuO3", "space_group": "P6_3/mmc", "property": "phonon spectrum", "method": {"name": "harmonic phonons by finite displacements in r²SCAN", "program": "The DFT code for the forces and phonopy 4.13 for the interpolation, with our own scripts for the force constants and sums", "known_error": "In our tests on crystals that r²SCAN makes magnetic metals, the highest optical frequency at Γ, without any longitudinal shift, was typically 4% from the measured one and at worst 19% (12 crystals), but it gave a stable ferromagnet (hcp Co) a large imaginary mode in two programs."}, "notes": ["The force constants are from frozen waves at 4 distinct wavevectors, on a superlattice that is at least 11 Å across.", "The electrons are smeared by 0.15 eV, which weakens any anomaly that comes from the Fermi surface.", "The sums over the modes are given whether or not the crystal survives to each temperature, and leave out anharmonicity, thermal expansion, the electrons' part and the spins' part.", "The k-points can move a metal's low modes far: in our tests a denser mesh raised one by half in one metal, and made a large imaginary one real in another.", "The spectrum is that of this magnetic state, and weak moments that the real metal lacks could hide an instability.", "An instability that the Fermi surface causes between the calculated wavevectors could be missed, as could a weak one to a uniform strain.", "The Debye temperature is that of a Debye spectrum with the same mean frequency, and can lie far from the usual one, which rests on the sound waves.", "The dispersion's lines are in the reciprocal axes of the conventional cell, and run from Γ up to the wave that doubles the primitive cell. A point with * is interpolated, which is least sure for the lowest branches, and can make a real mode imaginary.", "The remaining notes are on the crystal's structure and ground state.", "Without a U, r²SCAN can turn an insulating oxide or halide with moments into a metal.", "r²SCAN can give a metal moments that are too large, or that the real one lacks, and can choose the wrong order."], "caution": "Some of these results are doubtful; see the notes after them.", "structure": {"cell": {"a": 5.748, "c": 9.54}, "sites": [["Ba", "2a", 0, 0, 0], ["Ba", "2c", "1/3", "2/3", 0.25], ["Ru", "4f", "1/3", "2/3", 0.6152], ["O", "6g", 0.5, 0, 0], ["O", "6h", 0.821, 0.642, 0.25]], "relaxed_in": "r²SCAN", "starting_structure": "a calculated one from the Materials Project"}, "values": {"has_imaginary_modes": false, "highest_frequency_cm-1": 621, "optical_frequencies_at_gamma_cm-1": [49, 49, 56, 63, 91, 91, 106, 113, 113, 114, 120, 120, 124, 125, 125, 169, 188, 188, 194, 194, 200, 210, 236, 249, 251, 251, 251, 251, 303, 306, 306, 309, 309, 324, 340, 355, 355, 358, 358, 408, 408, 422, 422, 426, 457, 513, 513, 548, 548, 570, 584, 584, 585, 599, 599, 612, 621], "frequencies_at_zone_boundary_cm-1": {"A": [40, 40, 40, 40, 55, 55, 96, 96, 106, 106, 106, 106, 126, 126, 126, 126, 126, 126, 152, 152, 179, 179, 179, 179, 209, 209, 258, 258, 258, 258, 284, 284, 308, 308, 308, 308, 335, 335, 356, 356, 356, 356, 412, 412, 412, 412, 447, 447, 531, 531, 531, 531, 576, 576, 593, 593, 593, 593, 616, 616], "M": [49, 53, 79, 83, 84, 90, 93, 95, 98, 101, 105, 117, 126, 126, 132, 148, 148, 164, 174, 185, 186, 199, 202, 208, 221, 228, 228, 250, 260, 270, 279, 281, 290, 301, 303, 316, 329, 330, 349, 353, 379, 390, 394, 397, 423, 432, 444, 444, 513, 542, 545, 561, 563, 571, 574, 575, 582, 594, 596, 606], "L": [52, 52, 82, 82, 91, 91, 94, 94, 100, 100, 113, 113, 117, 117, 129, 129, 172, 172, 174, 174, 183, 183, 208, 208, 225, 225, 237, 237, 268, 268, 277, 277, 292, 292, 312, 312, 332, 332, 349, 349, 378, 378, 410, 410, 425, 425, 436, 436, 529, 529, 553, 553, 565, 565, 578, 578, 590, 590, 600, 600]}, "dispersion_cm-1": {"(ζ, 0, 0)": {"ζ = 0": [0, 0, 0, 49, 49, 56, 63, 91, 91, 106, 113, 113, 114, 120, 120, 124, 125, 125, 169, 188, 188, 194, 194, 200, 210, 236, 249, 251, 251, 251, 251, 303, 306, 306, 309, 309, 324, 340, 355, 355, 358, 358, 408, 408, 422, 422, 426, 457, 513, 513, 548, 548, 570, 584, 584, 585, 599, 599, 612, 621], "ζ = 1/4*": [41, 47, 55, 65, 73, 77, 83, 91, 101, 106, 108, 109, 123, 125, 126, 132, 133, 148, 160, 184, 188, 197, 203, 207, 211, 235, 237, 249, 252, 258, 266, 300, 302, 307, 310, 315, 321, 324, 351, 356, 368, 377, 403, 404, 422, 423, 437, 450, 513, 532, 545, 547, 574, 575, 578, 583, 587, 596, 604, 615], "ζ = 1/2": [49, 53, 79, 83, 84, 90, 93, 95, 98, 101, 105, 117, 126, 126, 132, 148, 148, 164, 174, 185, 186, 199, 202, 208, 221, 228, 228, 250, 260, 270, 279, 281, 290, 301, 303, 316, 329, 330, 349, 353, 379, 390, 394, 397, 423, 432, 444, 444, 513, 542, 545, 561, 563, 571, 574, 575, 582, 594, 596, 606]}, "(ζ, ζ, 0)": {"ζ = 0": [0, 0, 0, 49, 49, 56, 63, 91, 91, 106, 113, 113, 114, 120, 120, 124, 125, 125, 169, 188, 188, 194, 194, 200, 210, 236, 249, 251, 251, 251, 251, 303, 306, 306, 309, 309, 324, 340, 355, 355, 358, 358, 408, 408, 422, 422, 426, 457, 513, 513, 548, 548, 570, 584, 584, 585, 599, 599, 612, 621], "ζ = 1/3*": [48, 53, 85, 85, 91, 91, 92, 94, 95, 95, 110, 110, 139, 146, 146, 147, 147, 160, 181, 181, 186, 192, 192, 209, 212, 228, 228, 250, 277, 277, 280, 280, 297, 297, 303, 318, 318, 326, 349, 364, 381, 381, 398, 398, 400, 442, 442, 451, 532, 532, 545, 561, 561, 566, 566, 579, 582, 582, 602, 608], "ζ = 1/2": [49, 53, 79, 83, 84, 90, 93, 95, 98, 101, 105, 117, 126, 126, 132, 148, 148, 164, 174, 185, 186, 199, 202, 208, 221, 228, 228, 250, 260, 270, 279, 281, 290, 301, 303, 316, 329, 330, 349, 353, 379, 390, 394, 397, 423, 432, 444, 444, 513, 542, 545, 561, 563, 571, 574, 575, 582, 594, 596, 606]}, "(0, 0, ζ)": {"ζ = 0": [0, 0, 0, 49, 49, 56, 63, 91, 91, 106, 113, 113, 114, 120, 120, 124, 125, 125, 169, 188, 188, 194, 194, 200, 210, 236, 249, 251, 251, 251, 251, 303, 306, 306, 309, 309, 324, 340, 355, 355, 358, 358, 408, 408, 422, 422, 426, 457, 513, 513, 548, 548, 570, 584, 584, 585, 599, 599, 612, 621], "ζ = 1/4*": [23, 23, 38, 48, 48, 61, 66, 96, 96, 107, 111, 111, 122, 122, 123, 125, 127, 127, 152, 182, 183, 183, 188, 188, 207, 225, 255, 255, 255, 255, 263, 298, 307, 307, 309, 309, 328, 339, 355, 355, 357, 357, 409, 409, 418, 418, 433, 455, 518, 518, 543, 543, 572, 582, 587, 587, 597, 597, 613, 619], "ζ = 1/2": [40, 40, 40, 40, 55, 55, 96, 96, 106, 106, 106, 106, 126, 126, 126, 126, 126, 126, 152, 152, 179, 179, 179, 179, 209, 209, 258, 258, 258, 258, 284, 284, 308, 308, 308, 308, 335, 335, 356, 356, 356, 356, 412, 412, 412, 412, 447, 447, 531, 531, 531, 531, 576, 576, 593, 593, 593, 593, 616, 616]}}, "density_of_states": {"bin_width_cm-1": 40, "percent_of_modes": [0, 6, 13, 9, 8, 6, 7, 9, 6, 4, 8, 2, 1, 6, 10, 3]}, "mean_frequency_cm-1": 295, "mean_frequency_by_element_cm-1": {"Ba": 94, "Ru": 231, "O": 382}, "debye_temperature_of_the_mean_frequency_K": 565, "widest_gap_cm-1": 56, "branch_groups": [{"branches": 38, "range_cm-1": [0, 340], "kinetic_energy_percent": {"O": 42, "Ba": 32, "Ru": 27}}, {"branches": 10, "range_cm-1": [348, 457], "kinetic_energy_percent": {"O": 91}}, {"branches": 12, "range_cm-1": [513, 621], "kinetic_energy_percent": {"O": 92}}], "zero_point_energy_meV_per_atom": 54.8, "vibrational_free_energy_meV_per_atom": {"50 K": 54, "100 K": 52, "200 K": 40, "298 K": 19, "600 K": -83, "1000 K": -275}, "vibrational_entropy_J_per_K_mol_atoms": {"50 K": 2.3, "100 K": 7.1, "200 K": 16.5, "298 K": 24.1, "600 K": 39.7, "1000 K": 52.0}, "isochoric_heat_capacity_J_per_K_mol_atoms": {"50 K": 4.4, "100 K": 10.0, "200 K": 17.1, "298 K": 20.5, "600 K": 23.6, "1000 K": 24.5}, "isochoric_specific_heat_at_298_K_J_per_g_K": 0.358, "mean_on_site_force_constant_N_per_m": {"Ba": 81, "Ru": 416, "O": 159}, "rms_displacement_along_one_axis_at_298_K_Å": {"Ba": 0.093, "Ru": 0.06, "O": 0.088}, "rms_displacement_along_one_axis_at_0_K_Å": {"Ba": 0.038, "Ru": 0.031, "O": 0.059}, "rms_displacement_by_axis_at_298_K_Å": {"Ba": {"c": 0.111, "perpendicular to c": 0.083}, "Ru": {"c": 0.059, "perpendicular to c": 0.06}, "O": {"c": 0.085, "perpendicular to c": 0.089}}}, "measured": ["Measured on BaRuO3 (4-layer polytype, P63/mmc): highest zone-centre phonon 619 cm⁻¹ (film, 300 K, Raman scattering)."], "ground_state": {"method": "r²SCAN", "program": "dft", "energy_above_hull_meV_per_atom": 0, "magnetic_order": "antiferromagnetic"}, "notes_on_the_results": {"notes": ["The zone's boundary is listed only where a wave doubles the cell. The softest mode there has 51% of its kinetic energy on Ba, 30% on Ru and 20% on O, and moves the atoms mostly perpendicular to c. O moves furthest.", "It's calculated as a metal, without LO–TO splitting, so if the real crystal has a gap, the top of each band of modes may be too low.", "The forces are those of its calculated antiferromagnetic order at 0 K.", "The remaining notes are on the crystal's structure and ground state.", "The Ru ions lie on a symmetry axis and, by a rough count from the net moment, may have their d level partly filled, and no run started from a Jahn–Teller distortion that alternates from ion to ion. So r²SCAN could have missed a gap that needs such a distortion, or an order of the orbitals or charges.", "The ground state leaves out spin–orbit coupling, which is strong on Ru, and can change or remove the moments, and with them the order and any gap."]}, "run_times": {"this_property": ["r²SCAN single point, 36 runs (spin-polarised): from 42 s (20 atoms, 192 k-points) to 11 min (40 atoms, 96 k-points) on 16 vCPUs, summing to 3.1 h.", "phonopy, phonon spectrum and thermal properties from given force constants (20 atoms): 2 s on 4 vCPUs (Intel Xeon).", "phonopy, phonon density of states from given force constants (20 atoms): 2 s on 4 vCPUs (Intel Xeon).", "phonopy, phonon dispersion from given force constants (20 atoms): 2 s on 4 vCPUs (Intel Xeon).", "Together these used 49 vCPU-hours."]}}